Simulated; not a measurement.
{"formula": "MgTiIrAl", "space_group": "F-43m", "property": "Pockels effect", "method": {"name": "r²SCAN perturbation theory for χ⁽²⁾, the Raman tensors, the Born charges and the vibrations at Γ, in a clamped cell at 0 K and at low optical frequency", "program": "The DFT code, with our own scripts for combining those by Veithen, Gonze and Ghosez's formula", "known_error": "In our tests on three crystals whose gaps in r²SCAN are under 1.5 eV, CdSe's r was 0.9 times the measured one, GaAs's 1.4 times, and CuCl's had the wrong sign."}, "notes": ["r is in Voigt's notation, with x, y and z along a, b and c. Symmetry gives the entries that aren't listed, and all change sign in the inverted crystal.", "Each largest value is over all polarisations of the light and directions of the field. The field's sense, which isn't given, is the one that makes r positive, and its parts' signs follow that.", "A field E changes the refractive index n by −n³rE/2.", "A direction in square brackets is a lattice vector's.", "The values leave out spin–orbit coupling.", "The remaining notes are on the crystal's structure and ground state.", "In an intermetallic compound, boride, carbide or silicide of a transition metal, the gap in r²SCAN can be too wide as well as too narrow."], "values": {"largest_r_pm_per_V": 0.58, "largest_n3r_pm_per_V": 48.1, "largest_n3r_over_the_permittivity_along_the_field_pm_per_V": 1.32, "of_the_largest_r": {"light_polarised": "along [111]", "field": "along [111]", "electrons_part_pm_per_V": 0.61, "ions_part_pm_per_V": -0.03, "clamped_permittivity_along_the_field": 36.4, "vibrations_that_give_most": [{"frequency_cm-1": 280, "part_pm_per_V": -0.05, "kinetic_energy": "48% on Ti and 48% on Al"}, {"frequency_cm-1": 174, "part_pm_per_V": 0.01, "kinetic_energy": "33% on Ir, 28% on Mg, 26% on Ti and 13% on Al"}]}, "r_pm_per_V": {"r41": -0.5}, "electrons_parts_pm_per_V": {"r41": -0.53}, "ions_parts_pm_per_V": {"r41": 0.03}, "refractive_index": 4.354}, "structure": {"cell": {"a": 6.215}, "sites": [["Mg", "4a", 0, 0, 0], ["Ti", "4c", 0.25, 0.25, 0.25], ["Ir", "4b", 0.5, 0.5, 0.5], ["Al", "4d", 0.75, 0.75, 0.75]], "relaxed_in": "r²SCAN", "starting_structure": "a calculated one from the Open Quantum Materials Database"}, "ground_state": {"method": "r²SCAN", "program": "dft", "energy_above_hull_meV_per_atom": 7, "magnetic_order": "none"}, "notes_on_the_results": {"notes": ["The electrons' response keeps r²SCAN's own gap, which is about 1.1 eV on its k-mesh, though a mesh can miss the band edges. The cell is clamped, as above its acoustic resonances, so the part that a piezoelectric strain adds is left out.", "The product n³r is largest for about the same light and field as r.", "The ratio of n³r to the clamped permittivity along the field is largest for about the same light and field as r."]}, "run_times": {"this_property": ["r²SCAN DFPT Raman tensors and χ⁽²⁾ with their ground state (4 atoms, 6×6×6 k-mesh, further k-points of its own for the field's response): 16 s on 16 vCPUs (AMD EPYC).", "r²SCAN DFPT Γ-point phonons, permittivity and Born charges with their ground state (4 atoms, 7×7×7 k-mesh, further k-points of its own for the field's response): 17 s on 4 vCPUs (Intel Xeon).", "Together these used 5.4 vCPU-minutes."]}}